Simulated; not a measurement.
{"formula": "La2PdPt3Zn4", "space_group": "P-4m2", "property": "relaxed structure and formation energy", "method": {"name": "r²SCAN", "program": "our DFT code", "known_error": "On alloys and other crystals with few anions or none in our tests, it missed measured formation enthalpies by 0.05 eV per atom and volumes by 1.5% on average. Its competing phases and elements may have used any of our builds. Put on one zero, their energies agreed within 0.13 meV per atom in nine of ten, but about one magnetic run in fifty ended in another state."}, "notes": ["A learned potential took the relaxation's first steps, and DFT finished it. No distortion of lower symmetry was looked for, except any that an order of spins or orbitals brings, so the crystal may be unstable against one.", "The values with spin–orbit coupling rest on a further run, with no atom moved. All the others leave it out. In our tests on six compounds, our DFT code and VASP differed by 0.01 eV per atom on average in the coupling's effect on the formation energy.", "The hull is built from a list of measured and predicted phases of these elements, in the same method. Most of those were relaxed by a learned potential and then loosely by DFT, which in a few left the potential's cell as it was.", "In our tests the cohesive energies of 22 transition metals missed by 0.4 eV per atom on average, and a compound carries its elements' errors in proportion.", "The states at the Fermi level are averaged over about 0.1 eV.", "A label such as Pt1 counts that element's sites, in the structure's order.", "The formation energy is relative to double hcp La, fcc Pd (ferromagnetic in r²SCAN, unlike the real metal; the moments lower that metal by about 10 meV per Pd atom), fcc Pt and hcp Zn.", "Our list of phases has no other structure of this formula, so none was compared."], "values": {"formation_energy_eV_per_atom": -0.847, "energy_above_hull_meV_per_atom": 26, "cohesive_energy_eV_per_atom": 4.34, "band_gap_eV": 0.0, "states_at_fermi_level_per_eV_per_atom": 0.42, "unenhanced_sommerfeld_coefficient_mJ_per_K2_per_mol_of_atoms": 1.0, "density_g_per_cm3": 10.64, "volume_Å3_per_atom": 19.21, "magnetic_order": "none", "formation_energy_with_spin_orbit_eV_per_atom": -0.829, "band_gap_with_spin_orbit_eV": 0.0, "states_at_fermi_level_with_spin_orbit_per_eV_per_atom": 0.44, "dimensions_of_bonding": 3, "is_polar": false, "nearest_neighbours_Å": {"Pt–Zn": 2.51, "Pd–Zn": 2.52, "La–Pt": 3.24}, "neighbours": {"La": "6 Pt (4 at 3.24 and 2 at 3.39 Å), 8 Zn (4 at 3.26 and 4 at 3.43 Å) and 2 Pd at 3.39 Å", "Pd": "4 Zn at 2.52 Å, 4 Pt at 3.00 Å and 4 La at 3.39 Å [distorted cuboctahedron]", "Pt1": "4 Zn at 2.52 Å, 4 Pd at 3.00 Å and 4 La at 3.39 Å [distorted cuboctahedron]", "Pt2": "5 Zn (1 at 2.51 and 4 at 2.58 Å) and 4 La at 3.24 Å", "Zn1 and Zn2": "4 Pt at 2.58 Å, 4 Zn at 3.00 Å and 4 La at 3.43 Å [distorted cuboctahedron]", "Zn3": "3 Pt (1 at 2.51 and 2 at 2.52 Å), 2 Pd at 2.52 Å and 4 La at 3.26 Å"}, "lowest_mixture_of_other_formulas": [{"formula": "La3Pt4Zn4", "space_group": "Immm", "share_of_atoms": 0.55, "formation_energy_eV_per_atom": -0.963, "structure_is_from": "the Materials Project"}, {"formula": "LaPt2Zn2", "space_group": "I4/mmm", "share_of_atoms": 0.25, "formation_energy_eV_per_atom": -0.898, "structure_is_from": "OQMD"}, {"formula": "PdZn", "space_group": "P4/mmm", "share_of_atoms": 0.2, "formation_energy_eV_per_atom": -0.596, "structure_is_from": "the Materials Project"}], "energy_above_that_mixture_meV_per_atom": 26}, "structure": {"cell": {"a": 4.236, "c": 10.705}, "sites": [["La", "2g", 0, 0.5, 0.2475], ["Pd", "1a", 0, 0, 0], ["Pt", "1b", 0.5, 0.5, 0], ["Pt", "2g", 0, 0.5, 0.6375], ["Zn", "1c", 0.5, 0.5, 0.5], ["Zn", "1d", 0, 0, 0.5], ["Zn", "2g", 0, 0.5, 0.8723]], "relaxed_in": "r²SCAN", "before_relaxation": {"source": "a calculated one from the Alexandria database", "space_group": "P-4m2", "cell": {"a": 4.267, "c": 10.803}, "sites": [["La", "2g", 0, 0.5, 0.247], ["Pd", "1a", 0, 0, 0], ["Pt", "1b", 0.5, 0.5, 0], ["Pt", "2g", 0, 0.5, 0.6385], ["Zn", "1c", 0.5, 0.5, 0.5], ["Zn", "1d", 0, 0, 0.5], ["Zn", "2g", 0, 0.5, 0.8712]]}}, "notes_on_the_results": {"notes": ["No lower state came from starting with parallel or opposed spins."]}, "run_times": {"relaxation_and_ground_state": ["The learned potential PET-MAD, first guess at the structure, which DFT may not use (10 atoms): 12 s on 4 vCPUs (AMD EPYC).", "Our DFT code, r²SCAN single point, 8 runs (10 atoms): from 15 s (196 k-points, light settings) to 37 s (196 k-points, spin-polarised, light settings) on 4 vCPUs (AMD EPYC), summing to 3.4 min.", "Our DFT code, r²SCAN single point, 4 runs (20 atoms, spin-polarised, light settings): from 17 s (98 k-points) to 27 s (108 k-points) on 16 vCPUs (AMD EPYC), summing to 87 s.", "Our DFT code, r²SCAN relaxation (10 atoms, 196 k-points, 6 steps): 39 s on 4 vCPUs (AMD EPYC).", "Our DFT code, r²SCAN relaxation (10 atoms, 432 k-points, 5 steps): 17 s on 16 vCPUs (AMD EPYC).", "Our DFT code, r²SCAN single point with band energies (10 atoms, 256 k-points, bands at 115 k-points): 19 s on 16 vCPUs (AMD EPYC).", "Our DFT code, r²SCAN single point with density of states (10 atoms, 147 k-points, 1,176-point k-mesh for the density of states): 13 s on 16 vCPUs (AMD EPYC).", "Our DFT code, r²SCAN+SOC single point with density of states (10 atoms, 147 k-points, 1,176-point k-mesh for the density of states): 34 s on 16 vCPUs (AMD EPYC).", "Together these used 62 vCPU-minutes."]}}